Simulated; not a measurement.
{"formula": "Sr2YSbO6", "space_group": "R-3", "property": "refractive index and optical absorption", "method": {"name": "r²SCAN by independent particles, moved to HSE06's gap, without excitons, local fields, phonons or spin–orbit coupling", "program": "dft", "known_error": "In our tests on 54 crystals with direct gaps over 1.2 eV, it missed the refractive index measured below the gap by 3% on average, while Abbe numbers were about a quarter too high, and absorption near the edge was often only half the measured."}, "notes": ["If p, d or f levels of Sb form a band edge, spin–orbit coupling mixes them, which can brighten a weak or forbidden transition, though not one that parity forbids, and can shrink the spread between polarisations.", "The remaining notes are on the crystal's structure and ground state.", "The gap in r²SCAN is typically 20 to 30% too narrow, by our tests."], "caution": "The crystal's structure or ground state is in some doubt; see the notes after the results.", "structure": {"cell": {"a": 5.874, "c": 14.157}, "sites": [["Sr", "6c", 0, 0, 0.254], ["Y", "3a", 0, 0, 0], ["Sb", "3b", 0, 0, 0.5], ["O", "18f", 0.0233, 0.4427, 0.2471]], "relaxed_in": "r²SCAN", "starting_structure": "a calculated one from the Alexandria database"}, "values": {"refractive_index_at_long_wavelengths": 1.87, "electronic_permittivity": 3.49, "refractive_index_at_589_nm": 1.9, "refractive_index_at_589_nm_by_polarisation": {"across c": 1.9, "along c": 1.88}, "birefringence_at_long_wavelengths": 0.024, "birefringence_at_589_nm": 0.025, "abbe_number": 48, "onset_of_direct_absorption_at_1_per_μm_eV": 6.18, "onset_above_band_gap_eV": 0.45, "onset_of_direct_absorption_at_10_per_μm_eV": 6.61, "direct_absorption_at_589_nm_per_μm": 0, "efficiency_of_an_ideal_solar_cell_0.5_μm_thick_by_direct_absorption_percent": 0.0}, "ground_state": {"method": "r²SCAN", "program": "dft", "energy_above_hull_meV_per_atom": 7, "magnetic_order": "none"}, "notes_on_the_results": {"notes": ["Every transition is moved up by 0.96 eV, which makes the least direct gap 5.89 eV, as in HSE06. The band gap in HSE06 is 5.73 eV, and without phonons nothing is absorbed between the two.", "The transition across r²SCAN's least direct gap, at Γ, is forbidden or nearly so: its Kane energy 2|p|²/m is under 0.01 eV. The first transition at that point whose mean Kane energy is 1 eV or more lies 0.27 eV higher.", "Some polarisation reaches 1 per μm at 6.15 eV, and at 6.25 eV all of them do, a spread of 0.10 eV. By axis, it is first reached at 6.25 eV across c and 6.15 eV along c.", "Up to 13 eV, the mean ε₂, smoothed by 0.1 eV, has peaks of 4.4 at 8.0 eV and 5.1 at 9.9 eV.", "The onsets share the error of HSE06's gap. In our tests on crystals other than halides to which it gave 4 to 6 eV, HSE06 missed 14 measured band gaps by 0.4 eV on average, nearly always too narrow, and 28 edges of absorption by as much, either way.", "The remaining notes are on the crystal's structure and ground state.", "The crystal lies 7 meV per atom above another structure of this formula, one from the Materials Project in space group P2_1/c."]}, "run_times": {"this_property": ["HSE06 single point with band energies (10 atoms, 50 k-points, bands at 4 k-points): 15 s on 16 vCPUs (AMD EPYC).", "r²SCAN single point with independent-particle optics (10 atoms, 5×5×5 k-mesh, 87 bands, k·p interpolation between the k-points): 33 s on 4 vCPUs (AMD EPYC).", "r²SCAN single point with independent-particle optics (10 atoms, 5×5×5 k-mesh, 1 k-point for the optics, 35 empty bands): 10 s on 4 vCPUs (AMD EPYC).", "Together these used 6.9 vCPU-minutes."]}}